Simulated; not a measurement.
{"formula": "SrMgRu2O8", "space_group": "P-3m1", "property": "orbital make-up of the electronic states", "method": {"name": "r²SCAN, with Löwdin's projections of the states", "program": "our DFT code", "known_error": "In our tests on 61 crystals, our DFT code and VASP agreed within 0.05 eV on a centre and 1 point on a share nine times in ten, but another choice of orbitals often changes a share by 10 to 60% of itself, and typically moves a centre by 0.1 eV, or by 0.3 for an early metal's d and 0.7 for a metal's p."}, "notes": ["Our DFT code projects the states on free atoms' orbitals, made orthogonal by Löwdin's method, and our own script averages over energy, so counts and shares are approximate.", "A shell's centre is the mean energy of the middle 80% of its filled states, over all its element's atoms, and its marks are the means around their 10% and 90% points. Its count includes its share of the bonds, so a formally empty shell has one too.", "What a shell has below the lowest energy that is counted, as in the 2s bands of N, O and F, is left out, so its count can be short.", "Energies are from the valence-band top, and states are counted down to −12 eV. A shell may have gaps between its marks, so its centre is a mean and needn't be a level. Weight in a distant band can pull a mark far out, and the centre too.", "The shares of the highest filled and the lowest empty state are means over any states that are degenerate with them. Those within 0.3 eV can differ, since a flatter band nearby can outweigh that state.", "The rest of the states lies in shells that aren't named, such as most elements' outer s, or in no orbital, as between the atoms. Most metals' empty p shells aren't projected on, so their neighbours' counts and shares take in part of that weight.", "The empty d shell of Sr is projected on for the shares, and not for the counts.", "The d shell of Sr is wide enough to take in part of the neighbours' states, so its weight in the filled states can be too high.", "The remaining notes are on the crystal's structure and ground state.", "r²SCAN can choose the wrong magnetic order, or give one to a crystal that really has none."], "caution": "The crystal's structure or ground state is in some doubt; see the notes after the results.", "values": {"filled_shells": {"Ru 4d": {"electrons_per_atom": 5.4, "centre_eV": -5.8, "lower_mark_eV": -7.0, "upper_mark_eV": -0.9}, "O 2p": {"electrons_per_atom": 4.9, "centre_eV": -3.96, "lower_mark_eV": -6.7, "upper_mark_eV": -1.8}}, "shares_within_0.3_eV_of_the_valence_band_top_percent": {"O 2p": 57, "Ru 4d": 38, "Sr 4d": 1, "the rest": 3}, "shares_within_0.3_eV_of_the_conduction_band_bottom_percent": {"Ru 4d": 50, "O 2p": 45, "Sr 4d": 1, "the rest": 4}, "shares_of_the_highest_filled_state_percent": {"O 2p": 59, "Ru 4d": 38, "Sr 4d": 1, "the rest": 2}, "shares_of_the_lowest_empty_state_percent": {"Ru 4d": 50, "O 2p": 43, "the rest": 6}}, "structure": {"cell": {"a": 5.657, "c": 6.851}, "sites": [["Sr", "1a", 0, 0, 0], ["Mg", "1b", 0, 0, 0.5], ["Ru", "2d", "1/3", "2/3", 0.2375], ["O", "2d", "1/3", "2/3", 0.9815], ["O", "6i", 0.1587, 0.8413, 0.3034]], "relaxed_in": "r²SCAN", "starting_structure": "a calculated one from the Alexandria database"}, "ground_state": {"method": "r²SCAN", "program": "our DFT code", "energy_above_hull_meV_per_atom": 129, "magnetic_order": "antiferromagnetic"}, "notes_on_the_results": {"notes": ["The remaining notes are on the crystal's structure and ground state.", "Without a U, the gap in r²SCAN of a compound with moments on an open d shell can be several times too narrow.", "The ground state leaves out spin–orbit coupling, which is strong on Ru, and can change or remove the moments, and with them the order and any gap."]}, "run_times": {"this_property": ["Our DFT code, r²SCAN single point with density of states, 2 runs (24 atoms, 5×5×5 k-mesh, 12×12×12 k-mesh for the density of states, spin-polarised): 96 s to 1.9 min each on 16 vCPUs (AMD EPYC).", "Of these, the runs added for the analysis of the shells (methods run: r²SCAN) used 31 vCPU-minutes.", "Of these, the runs added for the analysis of the band edges (methods run: r²SCAN) used 26 vCPU-minutes.", "A calculation may also rest on runs that weren't added for it."]}}